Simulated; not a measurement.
{"formula": "LuCu2Si2", "space_group": "I4/mmm", "property": "electric field gradients and quadrupole couplings", "method": {"name": "r²SCAN", "program": "dft", "known_error": "In our tests on 74 crystals, 83 quadrupole couplings of various elements lay typically 10% from the measured ones, and within 25% four times in five, though small ones can be far off."}, "notes": ["The gradients are for atoms at rest. Vzz is the tensor's principal value of largest size. A coupling is the size of eQVzz/h, for the isotope's tabulated quadrupole moment Q (Stone, IAEA, INDC(NDS)-0833, 2021).", "Spin–orbit coupling is left out, which can move the gradients at and beside Lu. In our tests it moved some heavy elements' by next to nothing, and Bi's in Bi₂Se₃ by over half."], "caution": "Some of these results are doubtful; see the notes after them.", "values": {"sites": {"Lu": {"Vzz_1e21_V_per_m2": 3.45, "asymmetry": 0.0, "isotope": "175Lu", "quadrupole_coupling_size_MHz": 291, "highest_NQR_line_MHz": 62.3}, "Cu": {"Vzz_1e21_V_per_m2": -1.17, "asymmetry": 0.0, "Vzz_axis": "along c", "isotope": "63Cu", "quadrupole_coupling_size_MHz": 6.24, "highest_NQR_line_MHz": 3.12}, "Si": {"Vzz_1e21_V_per_m2": 0.77, "asymmetry": 0.0}}}, "structure": {"cell": {"a": 3.889, "c": 9.936}, "sites": [["Lu", "2a", 0, 0, 0], ["Cu", "4d", 0, 0.5, 0.25], ["Si", "4e", 0, 0, 0.3837]], "relaxed_in": "r²SCAN", "starting_structure": "a calculated one from the Materials Project"}, "ground_state": {"method": "r²SCAN", "program": "dft", "energy_above_hull_meV_per_atom": 0, "magnetic_order": "none"}, "notes_on_the_results": {"notes": ["By Löwdin's projections, Cu's d orbitals hold 9.69 electrons, and dxy + dx²−y² − (dxz + dyz)/2 − dz² is +0.02, with z along the axis of Vzz. These counts move charge from anions to cations, so they compare only between sites with like neighbours, and to about 0.03 electron. A positive imbalance makes Vzz more positive, but uneven p orbitals, which aren't counted, often outweigh it.", "At Lu and Si, a coarser mesh of k-points may change the gradient by up to a quarter, or by 0.04 × 10²¹ V/m² where it is small."]}, "run_times": {"this_property": ["r²SCAN single point with electric field gradients, 2 runs (5 atoms): 23 s (3,087 k-points) and 33 s (5,400 k-points) on 4 vCPUs (AMD EPYC).", "r²SCAN single point (5 atoms, 1,125 k-points): 12 s on 4 vCPUs (AMD EPYC).", "Together these used 4.5 vCPU-minutes."]}}